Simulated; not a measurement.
{"formula": "La8Si5Bi", "space_group": "I-4", "property": "relaxed structure and formation energy", "method": {"name": "r²SCAN", "program": "dft", "known_error": "On alloys and other crystals with few anions or none in our tests, it missed measured formation enthalpies by 0.05 eV per atom and volumes by 1.5% on average. Its competing phases and elements may have used any of our builds. Put on one zero, their energies agreed within 0.13 meV per atom in nine of ten, but about one magnetic run in fifty ended in another state."}, "notes": ["A learned potential took the relaxation's first steps, and DFT finished it. No distortion of lower symmetry was looked for, except any that an order of spins or orbitals brings, so the crystal may be unstable against one.", "The values with spin–orbit coupling rest on a further run, with no atom moved. All the others leave it out.", "The hull is built from a list of measured and predicted phases of these elements, in the same method. Most of those were relaxed by a learned potential and then loosely by DFT, which in a few left the potential's cell as it was.", "Without spin–orbit coupling, which lowers free atoms of Tl, Pb, Bi and Po, the cohesive energy is too high.", "The states at the Fermi level are averaged over about 0.1 eV.", "A label such as La1 counts that element's sites, in the structure's order.", "The formation energy is relative to double hcp La, diamond Si and rhombohedral Bi.", "Our list of phases has no other structure of this formula, so none was compared."], "values": {"formation_energy_eV_per_atom": -0.82, "energy_above_hull_meV_per_atom": 10, "cohesive_energy_eV_per_atom": 4.9, "band_gap_eV": 0.0, "states_at_fermi_level_per_eV_per_atom": 0.62, "unenhanced_sommerfeld_coefficient_mJ_per_K2_per_mol_of_atoms": 1.47, "density_g_per_cm3": 5.77, "volume_Å3_per_atom": 30.03, "magnetic_order": "none", "formation_energy_with_spin_orbit_eV_per_atom": -0.818, "band_gap_with_spin_orbit_eV": 0.0, "states_at_fermi_level_with_spin_orbit_per_eV_per_atom": 0.62, "dimensions_of_bonding": 3, "is_polar": false, "nearest_neighbours_Å": {"La–Si": 3.05, "La–Bi": 3.25}, "neighbours": {"La1": "5 Si at 3.05 to 3.49 Å, 1 Bi at 3.51 Å and 4 La at 3.64 to 3.96 Å", "La2": "5 Si at 3.07 to 3.47 Å, 1 Bi at 3.25 Å and 4 La at 3.45 to 3.96 Å", "Si1": "8 La (4 at 3.08 and 4 at 3.41 Å)", "Si2": "8 La at 3.05 to 3.49 Å", "Bi": "8 La (4 at 3.25 and 4 at 3.51 Å)"}, "lowest_mixture_of_other_formulas": [{"formula": "La4Si3", "space_group": "I-43d", "share_of_atoms": 0.8, "formation_energy_eV_per_atom": -0.762, "structure_is_by_analogy": true}, {"formula": "La5SiBi2", "space_group": "Pnma", "share_of_atoms": 0.114, "formation_energy_eV_per_atom": -0.937, "structure_is_by_analogy": true}, {"formula": "LaBi", "space_group": "Fm-3m", "share_of_atoms": 0.086, "formation_energy_eV_per_atom": -1.312, "structure_is_from": "the Materials Project"}], "energy_above_that_mixture_meV_per_atom": 10}, "structure": {"cell": {"a": 9.452, "c": 9.412}, "sites": [["La", "8g", 0.0657, 0.3122, 0.9356], ["La", "8g", 0.0694, 0.169, 0.3126], ["Si", "2a", 0, 0, 0], ["Si", "8g", 0.1263, 0.2496, 0.6238], ["Bi", "2c", 0, 0.5, 0.25]], "relaxed_in": "r²SCAN", "before_relaxation": {"source": "a guess, made by putting other elements into a known structure and scaling its cell", "space_group": "I-4", "cell": {"a": 9.351, "c": 9.303}, "sites": [["La", "8g", 0.0667, 0.3129, 0.9366], ["La", "8g", 0.0698, 0.1697, 0.3115], ["Si", "2a", 0, 0, 0], ["Si", "8g", 0.1273, 0.2499, 0.6234], ["Bi", "2c", 0, 0.5, 0.25]]}}, "notes_on_the_results": {"notes": ["No lower state came from starting with parallel spins."]}, "run_times": {"relaxation_and_ground_state": ["The learned potential PET-MAD, first guess at the structure, which DFT may not use (14 atoms): 10 s on 4 vCPUs (AMD EPYC).", "r²SCAN single point, 4 runs (14 atoms): from 17 s (72 k-points, light settings) to 42 s (72 k-points, spin-polarised, light settings) on 4 vCPUs (AMD EPYC), summing to 1.9 min.", "r²SCAN single point (14 atoms, 6×6×6 k-mesh): 14 s on 16 vCPUs (AMD EPYC).", "r²SCAN relaxation (14 atoms, 96 k-points, 5 steps): 16 s on 16 vCPUs (AMD EPYC).", "r²SCAN single point with band energies (14 atoms, 108 k-points, bands at 89 k-points): 24 s on 16 vCPUs (AMD EPYC).", "r²SCAN single point with density of states (14 atoms, 45 k-points, 360-point k-mesh for the density of states): 14 s on 16 vCPUs (AMD EPYC).", "r²SCAN+SOC single point with density of states (14 atoms, 45 k-points, 360-point k-mesh for the density of states): 46 s on 16 vCPUs (AMD EPYC).", "Together these used 39 vCPU-minutes."]}}